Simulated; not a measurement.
{"film": "amorphous InGaZnO₄ of low density (5.24 g/cm³)", "defect": "one added H", "series": "Added H atoms in amorphous InGaZnO₄ of low density (5.24 g/cm³), from site to site", "method": "Plane-wave PAW DFT in our DFT code, at the one k-point (¼, ¼, ¼) and at the film's own fixed lattice. r²SCAN found the structures, with the middle of a smooth cutoff at 330 eV in the searches and then at 540 eV. HSE06, DD-PBE0 and HISS are single points at those structures, at 510 eV. DD-PBE0 has 1/ε∞ = 0.307 of exact exchange, by the film's calculated ε∞, and HISS is a double range-separated hybrid. An even number of electrons was relaxed without spin, and then tested for a lower magnetic state in r²SCAN, but in the hybrids only at saddles with a narrow gap. \"HSE06, relaxed\" is no single point, but has each structure converged again in HSE06. At each charge DFT relaxed starting structures about the site, and for a full shell that stayed there a learned potential proposed more. The lowest form at the site was taken, which needn't be the lowest in the cell. Where hops were searched, it then settled, step by step, into any lower minimum that it reaches with its electrons kept, either over less than 0.2 eV or, if that minimum is no hop away, by a way no higher than its lowest hop. Values are for the settled form unless they say otherwise. H was searched throughout one sphere, of radius 3.5 Å about an O, so its forms lie at different places. At +1 it's a hydroxyl. At −1 it was searched as H⁻ on metal, and separately as a hydroxyl beside two electrons that metals trap within 4.2 Å of the H, and a level takes the lower of those in each method unless it says otherwise. That second search mostly began by drawing two metals together as the O between them made way. It had no learned potential, hops or settling, so how fast its form arises is unknown, and charge 0 wasn't started from it. A hop moves an O or H by over 1.5 Å to another site, or changes what an H is bonded to. It keeps any trapped electrons at every minimum and saddle on its way, and in r²SCAN has a barrier back of at least 0.15 eV. Its barrier is r²SCAN's highest saddle over the start, with no zero-point energy or correction for images. Where it has several, those within 0.1 eV of that one were tested too, and some lower ones, as where its prefactor is large. Its rate adds the waiting time over any of them that lengthens the wait by a quarter or more in some method. An untested one may still be the slowest. A rate is along that one way, and counts no time in any minimum but the start. A hop's end may fall further. A single hop may be undone, so these aren't the activation energies of diffusion. Climbing-image nudged elastic bands (NEBs) ran towards the likeliest neighbouring minima. A saddle was sought at each hump, and any that converged was relaxed down both sides, until saddles, or NEBs with no hump, joined the two ends, or a few rounds had run. The lowest hops found are given, with each sort of end in turn. Rates are from harmonic transition-state theory with quantum modes and no thermal expansion, times Skodje and Truhlar's tunnelling factor for a parabolic barrier. A prefactor is one saddle's rate divided by exp(−barrier/kT), so it includes the zero-point energy, which the barrier leaves out. Every method's rate has r²SCAN's prefactor, in which any other mode within 15 cm⁻¹ of zero counts as 15. The modes are the whole cell's, at the lower cutoff. Structures and charges are r²SCAN's. In, Ga and Zn count as bonded to O within 2.65, 2.35 and 2.5 Å, and to H within 2.45, 2.2 and 2.25. A bond to O is broken or made if it passes that by 0.15 Å on both sides. Coordinates are in Å from the O, the vacant site, the H or the middle of two H.", "film's_making": "The film is modelled by 8 cubic, periodic and stoichiometric cells of 168 atoms, with no surface and no hydrogen of their own. A learned potential cooled each from a melt, at 10 K/ps from 1,900 to 700 K, in a swollen box that it then released, which left it less dense, with wider voids. r²SCAN relaxed the cells to zero pressure, though a cube keeps a shear stress of about 1 GPa, and aged them: it put a vacancy (neutral, and +2) or a proton at each O, or a hydride beside each metal atom, relaxed, undid that and relaxed again, and kept any form that was over 0.04 eV lower with no O–O or metal–metal bond. A wider search can still find lower ones. A sputtered or ALD film isn't made so, and its structure may differ.", "known_errors": "At 34 sites r²SCAN's search was repeated with twice the effort and another seed. Of their 50 lowest barriers, 37 stayed within 0.05 eV. The rest moved by a median of 24%, and three several-fold, mostly as the defect began in another form. At the full cutoff and with opposite finite differences, 12 hops' r²SCAN prefactors moved by 0.08 of a decade (root mean square; 20%), but the harmonic approximation itself wasn't tested. Converged again in cells eight times as large, in r²SCAN at the lower cutoff, 61 barriers moved by 0.10 eV (root mean square; 12% of their mean), and most where the defect rearranges the film widely. Nine more had saddles whose filled level lay over r²SCAN's conduction edge or within 0.3 eV of it, and at least four of those ionised. Even with their electrons kept at the defect, the nine fell by 25% on average (17% in HSE06 at those structures), and two by over 75%. At the same structures, 31 r²SCAN barriers differed in VASP by 0.05 eV (root mean square; 6%). Against the RPA at the same structures, 36 barriers of defects with H were on average 12% lower in r²SCAN, and 7 to 8% in HSE06 and DD-PBE0, while HISS's scattered by 12%. For 24 of bare vacancies, the root mean square difference was 5% in HSE06 and DD-PBE0, 10% in r²SCAN and 14% in HISS. ", "lab_check": "We found no measurement of single hops in a film, or of H⁻'s, so only H⁺'s long-range diffusion was tested. For H⁺ in crystalline In₂O₃, HSE06's diffusivity at 450 °C was 6 times the measured one, within our bar of 30 times, but its activation energy was 44% (0.21 eV) too high, which misses our bar of 25%. In amorphous InGaZnO₄, HSE06's diffusivity (a geometric mean of eight cells) was off from four measured ones by a factor of 12 (from the logarithms' root mean square), within the bar of 30, being about 12 times too low at 100 °C and 19 times too high at 400. Its activation energy was 54% (0.44 eV) over the slope through those four, which misses the bar of 25%, and the other methods' were 46 to 68% over. The search was widened after the first comparison, in which HSE06 had a factor of 14 and 61%. The four are from one study, by way of a later paper's figure, of films rich in H whose ratio we took to be 1:1:1, and don't lie on one line: deuterium's slope up to 200 °C is 0.89 eV, and H's from 300 °C is 1.29. In crystalline ZnO, where we set no bar as measured slopes disagree, HSE06's diffusivity at 300 °C was about 85 times two measured ones, which traps may lower. Models of films' anneals and transistors' drift that were built on like calculations have missed their tests against measurements.", "cell": {"atoms": "In24 Ga24 Zn24 O96", "side_Å": 13.11, "film's_density_g/cm³": 5.24}, "site": "cell 2, site 101, an O that was chosen at random, apart from its cell's others", "charges": [{"charge": "+1", "start": {"hydrogen_is": "a hydroxyl", "hydrogen": [{"nearest_O_Å": 0.981, "next_O_Å": 1.69, "between_those_O_Å": 2.66, "nearest_O's_metals": "Ga at 2.02 Å (5 O), In at 2.06 Å (5 O)", "Bader_charge_e": 0.62}]}, "search": "15 relaxations at neighbouring places, 28 NEBs and 32 saddles, after pooling with another search in this cell", "hops": [{"hop": "the proton moves to another O", "saddles_on_the_way": 5, "H_moves_Å": [2.04], "film's_change": {"furthest_move": "Zn by 0.86 Å", "move_over_0.5_Å": "1 Zn, 1 Ga and 2 O", "bonds_broken": "1 Ga–O and 2 Zn–O", "bonds_made": "2 Zn–O"}, "saddle": {"its_unstable_mode_moves_most": "H", "hydrogen": [{"nearest_O_Å": 1.167, "next_O_Å": 1.25, "between_those_O_Å": 2.35, "nearest_O's_metals": "In at 2.05 Å (4 O), Ga at 2.11 Å (5 O), Zn at 2.19 Å (4 O)", "Bader_charge_e": 0.61}], "atoms_within_3.5_Å_of_the_moving_H_xyz": "H 0.00 0.00 0.00; O 0.69 -0.17 0.92; O -0.70 0.72 -0.75; Ga 0.48 1.88 0.45; In -0.13 -1.98 1.43; Zn -2.37 1.50 0.25; O -1.05 2.22 1.49; In -0.17 1.30 -2.63; O 0.96 2.64 -1.18; O -1.82 -2.49 0.29; Zn 1.90 0.59 2.59; O 1.93 2.21 1.55; O -3.35 -0.07 -0.21", "imaginary_wavenumber_cm⁻¹": 708}, "end": {"hydrogen_is": "a hydroxyl", "hydrogen": [{"nearest_O_Å": 0.994, "next_O_Å": 1.58, "between_those_O_Å": 2.55, "nearest_O's_metals": "Zn at 2.01 Å (4 O), In at 2.03 Å (4 O)", "Bader_charge_e": 0.62}]}, "end_over_the_start_eV": {"r²SCAN": 0.54, "HSE06": 0.45, "DD-PBE0": 0.37, "HISS": 0.24, "HSE06, relaxed": 0.45}, "barrier_eV": {"r²SCAN": 0.74, "HSE06": 0.69, "DD-PBE0": 0.64, "HISS": 0.58, "HSE06, relaxed": 0.69}, "barrier's_range_across_methods": {"eV": 0.17, "percent_of_their_mean": 25}, "zero-point_change_eV": -0.08, "rates": {"100 °C": {"prefactor_THz": 81.0, "log10_of_the_rate_per_second": {"r²SCAN": 3.9, "HSE06": 4.6, "DD-PBE0": 5.2, "HISS": 6.1, "HSE06, relaxed": 4.5}, "range_in_decades": 2.2, "H's_rate_over_D's": 3.9}, "250 °C": {"prefactor_THz": 35.0, "log10_of_the_rate_per_second": {"r²SCAN": 6.4, "HSE06": 6.9, "DD-PBE0": 7.3, "HISS": 8.0, "HSE06, relaxed": 6.8}, "range_in_decades": 1.6, "H's_rate_over_D's": 2.6}, "400 °C": {"prefactor_THz": 22.0, "log10_of_the_rate_per_second": {"r²SCAN": 7.8, "HSE06": 8.2, "DD-PBE0": 8.5, "HISS": 9.0, "HSE06, relaxed": 8.1}, "range_in_decades": 1.2, "H's_rate_over_D's": 2.2}}}, {"hop": "the proton moves to another O", "saddles_on_the_way": 5, "H_moves_Å": [3.29], "film's_change": {"furthest_move": "Zn by 1.00 Å", "move_over_0.5_Å": "2 Zn", "bonds_broken": "3 Zn–O", "bonds_made": "1 In–O and 2 Zn–O"}, "saddle": {"its_unstable_mode_moves_most": "H", "hydrogen": [{"nearest_O_Å": 1.181, "next_O_Å": 1.29, "between_those_O_Å": 2.46, "nearest_O's_metals": "Zn at 2.08 Å (4 O), In at 2.22 Å (6 O), Zn at 2.24 Å (5 O), In at 2.41 Å (6 O)", "Bader_charge_e": 0.6}], "atoms_within_3.5_Å_of_the_moving_H_xyz": "H 0.00 0.00 0.00; O -0.90 0.74 0.18; O 0.92 -0.90 0.00; Zn -0.89 -0.45 1.89; Zn 0.43 2.24 -0.83; O -1.36 -1.97 0.82; Ga -1.17 -2.11 -0.98; Ga 2.30 -0.38 1.29; O 0.73 1.02 -2.37; In 1.88 -0.62 -1.81; O 0.89 0.11 2.53; O -0.04 -1.73 -2.47; O 3.02 0.47 -0.31; In -2.97 0.57 -0.58; O 0.45 3.11 0.94; In -1.44 2.67 1.53; O -2.74 -1.31 -1.53; O -1.94 0.88 -2.74", "imaginary_wavenumber_cm⁻¹": 820}, "end": {"hydrogen_is": "a hydroxyl", "hydrogen": [{"nearest_O_Å": 0.99, "next_O_Å": 1.85, "between_those_O_Å": 2.79, "nearest_O's_metals": "Zn at 2.02 Å (4 O), In at 2.18 Å (6 O), In at 2.25 Å (6 O)", "Bader_charge_e": 0.62}]}, "end_over_the_start_eV": {"r²SCAN": 0.26, "HSE06": 0.33, "DD-PBE0": 0.34, "HISS": 0.33, "HSE06, relaxed": 0.3}, "barrier_eV": {"r²SCAN": 0.94, "HSE06": 1.0, "DD-PBE0": 1.03, "HISS": 1.06, "HSE06, relaxed": 1.01}, "barrier's_range_across_methods": {"eV": 0.12, "percent_of_their_mean": 12}, "zero-point_change_eV": -0.12, "other_saddles_that_slow_it": [{"over_r²SCAN's_highest_eV": {"r²SCAN": -0.1, "HSE06": -0.11, "DD-PBE0": -0.13, "HISS": -0.16}, "imaginary_wavenumber_cm⁻¹": 28, "zero-point_change_eV": -0.02, "prefactor_THz": {"100 °C": 8.8, "250 °C": 8.9, "400 °C": 9.0}}], "rates": {"100 °C": {"prefactor_THz": 180.0, "log10_of_the_rate_per_second": {"r²SCAN": 1.2, "HSE06": 0.5, "DD-PBE0": 0.2, "HISS": -0.1, "HSE06, relaxed": 0.4}, "range_in_decades": 1.3, "H's_rate_over_D's": 2.0}, "250 °C": {"prefactor_THz": 69.0, "log10_of_the_rate_per_second": {"r²SCAN": 4.5, "HSE06": 4.0, "DD-PBE0": 3.7, "HISS": 3.5, "HSE06, relaxed": 3.9}, "range_in_decades": 0.9, "H's_rate_over_D's": 1.7}, "400 °C": {"prefactor_THz": 41.0, "log10_of_the_rate_per_second": {"r²SCAN": 6.3, "HSE06": 5.9, "DD-PBE0": 5.7, "HISS": 5.6, "HSE06, relaxed": 5.8}, "range_in_decades": 0.7, "H's_rate_over_D's": 1.5}}, "notes": ["Its rates, and H's over D's (in r²SCAN), count the other saddle given too, while the barrier and the prefactor beside them are those of r²SCAN's highest alone. A height over it is from single points at both saddles, as the search left them, with spin tested only at a narrow gap. Relaxed HSE06 takes HSE06's."]}, {"hop": "the proton moves to another O", "saddles_on_the_way": 3, "H_moves_Å": [3.02], "film's_change": {"furthest_move": "Zn by 1.21 Å", "move_over_0.5_Å": "2 Zn", "bonds_broken": "1 In–O and 2 Zn–O", "bonds_made": "2 Zn–O"}, "saddle": {"its_unstable_mode_moves_most": "H", "hydrogen": [{"nearest_O_Å": 1.078, "next_O_Å": 1.49, "between_those_O_Å": 2.55, "nearest_O's_metals": "Ga at 1.93 Å (4 O), Ga at 2.00 Å (5 O), Zn at 2.16 Å (4 O)", "Bader_charge_e": 0.61}], "atoms_within_3.5_Å_of_the_moving_H_xyz": "H 0.00 0.00 0.00; O -0.68 -0.14 -0.82; O 0.81 0.44 1.16; Ga -2.11 -0.69 0.35; In 1.80 1.39 -0.34; Zn -0.67 1.22 2.29; Ga -1.12 1.40 -2.02; O 0.20 2.59 -0.95; O -1.80 -0.33 2.08; Zn -0.90 -2.09 -1.75; O 0.62 -2.87 -0.96; O -2.09 -2.49 -0.02", "imaginary_wavenumber_cm⁻¹": 216}, "end": {"hydrogen_is": "a hydroxyl", "hydrogen": [{"nearest_O_Å": 1.003, "next_O_Å": 1.79, "between_those_O_Å": 2.73, "nearest_O's_metals": "Ga at 1.92 Å (4 O), Ga at 2.00 Å (5 O), In at 2.55 Å (5 O)", "Bader_charge_e": 0.63}]}, "end_over_the_start_eV": {"r²SCAN": 1.02, "HSE06": 1.06, "DD-PBE0": 1.06, "HISS": 1.05, "HSE06, relaxed": 1.05}, "barrier_eV": {"r²SCAN": 1.36, "HSE06": 1.4, "DD-PBE0": 1.4, "HISS": 1.42, "HSE06, relaxed": 1.4}, "barrier's_range_across_methods": {"eV": 0.05, "percent_of_their_mean": 4}, "zero-point_change_eV": -0.04, "other_saddles_that_slow_it": [{"over_r²SCAN's_highest_eV": {"r²SCAN": -0.01, "HSE06": -0.01, "DD-PBE0": -0.02, "HISS": -0.03}, "imaginary_wavenumber_cm⁻¹": 55, "zero-point_change_eV": 0.02, "prefactor_THz": {"100 °C": 0.81, "250 °C": 0.96, "400 °C": 1.1}}], "rates": {"100 °C": {"prefactor_THz": 8.7, "log10_of_the_rate_per_second": {"r²SCAN": -6.5, "HSE06": -6.9, "DD-PBE0": -6.8, "HISS": -6.8, "HSE06, relaxed": -6.9}, "range_in_decades": 0.5, "H's_rate_over_D's": 1.1}, "250 °C": {"prefactor_THz": 5.6, "log10_of_the_rate_per_second": {"r²SCAN": -1.2, "HSE06": -1.5, "DD-PBE0": -1.4, "HISS": -1.5, "HSE06, relaxed": -1.5}, "range_in_decades": 0.3, "H's_rate_over_D's": 1.1}, "400 °C": {"prefactor_THz": 4.3, "log10_of_the_rate_per_second": {"r²SCAN": 1.8, "HSE06": 1.5, "DD-PBE0": 1.6, "HISS": 1.5, "HSE06, relaxed": 1.5}, "range_in_decades": 0.3, "H's_rate_over_D's": 1.1}}, "notes": ["Its rates, and H's over D's (in r²SCAN), count the other saddle given too, while the barrier and the prefactor beside them are those of r²SCAN's highest alone. A height over it is from single points at both saddles, as the search left them, with spin tested only at a narrow gap. Relaxed HSE06 takes HSE06's."]}, {"hop": "the proton moves to another O", "saddles_on_the_way": 5, "H_moves_Å": [3.6], "film's_change": {"furthest_move": "Zn by 0.91 Å", "move_over_0.5_Å": "2 Zn and 2 O", "bonds_broken": "1 In–O and 2 Zn–O", "bonds_made": "2 Zn–O"}, "saddle": {"its_unstable_mode_moves_most": "H", "hydrogen": [{"nearest_O_Å": 1.183, "next_O_Å": 1.23, "between_those_O_Å": 2.33, "nearest_O's_metals": "Ga at 1.80 Å (4 O), Ga at 1.92 Å (5 O)", "Bader_charge_e": 0.6}], "atoms_within_3.5_Å_of_the_moving_H_xyz": "H 0.00 0.00 0.00; O 0.79 0.78 0.41; O -0.66 -1.02 0.12; Ga 0.51 -0.46 1.85; In -0.56 -1.17 -1.90; O -1.43 0.70 -2.06; Ga 2.37 1.23 -0.34; Zn -1.87 1.87 -0.54; Zn -2.35 -0.65 1.21; O -1.17 -0.11 2.66; O 0.88 -2.24 2.21; O 2.85 0.29 -1.84; O -0.33 3.18 -1.41; O 1.91 0.14 2.93", "imaginary_wavenumber_cm⁻¹": 789}, "end": {"hydrogen_is": "a hydroxyl", "hydrogen": [{"nearest_O_Å": 0.995, "next_O_Å": 1.76, "between_those_O_Å": 2.73, "nearest_O's_metals": "Ga at 1.83 Å (4 O), Ga at 2.01 Å (5 O)", "Bader_charge_e": 0.61}]}, "end_over_the_start_eV": {"r²SCAN": 0.7, "HSE06": 0.67, "DD-PBE0": 0.63, "HISS": 0.53, "HSE06, relaxed": 0.67}, "barrier_eV": {"r²SCAN": 1.42, "HSE06": 1.39, "DD-PBE0": 1.35, "HISS": 1.28, "HSE06, relaxed": 1.39}, "barrier's_range_across_methods": {"eV": 0.14, "percent_of_their_mean": 10}, "zero-point_change_eV": -0.05, "rates": {"100 °C": {"prefactor_THz": 25.0, "log10_of_the_rate_per_second": {"r²SCAN": -5.8, "HSE06": -5.3, "DD-PBE0": -4.8, "HISS": -4.0, "HSE06, relaxed": -5.3}, "range_in_decades": 1.9, "H's_rate_over_D's": 4.0}, "250 °C": {"prefactor_THz": 12.0, "log10_of_the_rate_per_second": {"r²SCAN": -0.6, "HSE06": -0.3, "DD-PBE0": 0.1, "HISS": 0.7, "HSE06, relaxed": -0.3}, "range_in_decades": 1.3, "H's_rate_over_D's": 2.7}, "400 °C": {"prefactor_THz": 7.6, "log10_of_the_rate_per_second": {"r²SCAN": 2.2, "HSE06": 2.5, "DD-PBE0": 2.8, "HISS": 3.3, "HSE06, relaxed": 2.5}, "range_in_decades": 1.0, "H's_rate_over_D's": 2.2}}}]}, {"charge": "−1", "start": {"hydrogen_is": "H on metal", "hydrogen": [{"nearest_O_Å": 2.53, "its_metals": "Zn at 1.60 Å (3 O), Zn at 1.73 Å (4 O)", "Bader_charge_e": -0.43}]}, "search": "22 relaxations at neighbouring places, 16 NEBs and 18 saddles", "ionising": "It can give electrons to the conduction band, as it becomes a hydroxyl. In r²SCAN the lowest such way found has its top 1.00 eV over the start. That is only an upper bound, and has no rate, since the band lies well over its true edge at this k-point.", "hops": [{"hop": "H moves among the metals", "saddles_on_the_way": 1, "H_moves_Å": [3.11], "film's_change": {"furthest_move": "Zn by 0.83 Å", "move_over_0.5_Å": "1 Zn", "bonds_made": "2 Zn–O"}, "saddle": {"its_unstable_mode_moves_most": "H", "hydrogen": [{"nearest_O_Å": 2.382, "its_metals": "Zn at 1.93 Å (3 O), In at 2.02 Å (5 O)", "Bader_charge_e": -0.45}], "atoms_within_3.5_Å_of_the_moving_H_xyz": "H 0.00 0.00 0.00; Zn -1.69 -0.84 -0.44; In -0.05 1.62 1.20; Zn 2.20 -0.07 -0.80; O 1.38 1.90 -0.37; O -2.26 0.76 0.56; O -0.90 -2.23 0.62; Zn 0.30 1.72 -2.09; O 1.14 0.06 -2.60; In 0.37 -3.07 -0.73; O 2.24 -2.23 -0.79; O -0.63 1.13 3.12; O -0.69 -2.29 -2.43; O 3.32 -0.21 0.81", "imaginary_wavenumber_cm⁻¹": 110}, "end": {"hydrogen_is": "H on metal", "hydrogen": [{"nearest_O_Å": 2.497, "its_metals": "In at 1.82 Å (5 O), Zn at 2.14 Å (5 O)", "Bader_charge_e": -0.4}]}, "end_over_the_start_eV": {"r²SCAN": 0.12, "HSE06": 0.09, "DD-PBE0": 0.1, "HISS": 0.13, "HSE06, relaxed": 0.07}, "barrier_eV": {"r²SCAN": 0.48, "HSE06": 0.42, "DD-PBE0": 0.42, "HISS": 0.45, "HSE06, relaxed": 0.42}, "barrier's_range_across_methods": {"eV": 0.07, "percent_of_their_mean": 16}, "zero-point_change_eV": -0.06, "rates": {"100 °C": {"prefactor_THz": 47.0, "log10_of_the_rate_per_second": {"r²SCAN": 7.1, "HSE06": 8.0, "DD-PBE0": 8.0, "HISS": 7.6, "HSE06, relaxed": 8.0}, "range_in_decades": 0.9, "H's_rate_over_D's": 1.6}, "250 °C": {"prefactor_THz": 33.0, "log10_of_the_rate_per_second": {"r²SCAN": 8.8, "HSE06": 9.4, "DD-PBE0": 9.5, "HISS": 9.1, "HSE06, relaxed": 9.5}, "range_in_decades": 0.7, "H's_rate_over_D's": 1.4}, "400 °C": {"prefactor_THz": 27.0, "log10_of_the_rate_per_second": {"r²SCAN": 9.8, "HSE06": 10.3, "DD-PBE0": 10.3, "HISS": 10.0, "HSE06, relaxed": 10.3}, "range_in_decades": 0.5, "H's_rate_over_D's": 1.3}}}, {"hop": "H moves among the metals", "saddles_on_the_way": 2, "H_moves_Å": [3.6], "film's_change": {"furthest_move": "Zn by 1.14 Å", "move_over_0.5_Å": "3 Zn, 2 O, 1 Ga and 1 In", "bonds_broken": "1 Ga–O and 3 Zn–O", "bonds_made": "1 In–O, 1 Ga–O and 1 Zn–O"}, "saddle": {"its_unstable_mode_moves_most": "H", "hydrogen": [{"nearest_O_Å": 2.372, "its_metals": "Zn at 1.66 Å (4 O), Zn at 1.73 Å (3 O)", "Bader_charge_e": -0.4}], "atoms_within_3.5_Å_of_the_moving_H_xyz": "H 0.00 0.00 0.00; Zn 0.52 -0.97 1.24; Zn -1.53 -0.55 -0.59; O -1.09 2.11 -0.03; O -0.70 -2.28 0.17; O 0.91 1.05 2.24; Ga 0.35 2.53 1.19; O -1.51 0.39 -2.41; O 1.70 0.78 -2.35; Ga 0.51 -2.90 -1.12; O 2.14 -2.16 -0.87; Ga -1.85 2.13 -1.80; O 1.66 2.95 -0.15; O 2.01 -1.76 2.17; In 0.28 -0.14 -3.46", "imaginary_wavenumber_cm⁻¹": 33}, "end": {"hydrogen_is": "H on metal", "hydrogen": [{"nearest_O_Å": 2.391, "its_metals": "Zn at 1.63 Å (3 O), Zn at 1.69 Å (3 O)", "Bader_charge_e": -0.43}]}, "end_over_the_start_eV": {"r²SCAN": 0.41, "HSE06": 0.42, "DD-PBE0": 0.43, "HISS": 0.47, "HSE06, relaxed": 0.42}, "barrier_eV": {"r²SCAN": 0.66, "HSE06": 0.66, "DD-PBE0": 0.69, "HISS": 0.78}, "barrier's_range_across_methods": {"eV": 0.11, "percent_of_their_mean": 16}, "zero-point_change_eV": -0.02, "other_saddles_that_slow_it": [{"over_r²SCAN's_highest_eV": {"r²SCAN": -0.02, "HSE06": -0.01, "DD-PBE0": -0.03, "HISS": -0.04}, "imaginary_wavenumber_cm⁻¹": 80, "zero-point_change_eV": -0.04, "prefactor_THz": {"100 °C": 35.0, "250 °C": 28.0, "400 °C": 25.0}}], "rates": {"100 °C": {"prefactor_THz": 10.0, "log10_of_the_rate_per_second": {"r²SCAN": 4.0, "HSE06": 4.0, "DD-PBE0": 3.6, "HISS": 2.5}, "range_in_decades": 1.5, "H's_rate_over_D's": 1.1}, "250 °C": {"prefactor_THz": 9.3, "log10_of_the_rate_per_second": {"r²SCAN": 6.5, "HSE06": 6.5, "DD-PBE0": 6.2, "HISS": 5.4}, "range_in_decades": 1.1, "H's_rate_over_D's": 1.1}, "400 °C": {"prefactor_THz": 8.8, "log10_of_the_rate_per_second": {"r²SCAN": 7.9, "HSE06": 7.9, "DD-PBE0": 7.7, "HISS": 7.1}, "range_in_decades": 0.8, "H's_rate_over_D's": 1.0}}, "notes": ["At the saddle, a run in relaxed HSE06 failed.", "Its rates, and H's over D's (in r²SCAN), count the other saddle given too, while the barrier and the prefactor beside them are those of r²SCAN's highest alone. A height over it is from single points at both saddles, as the search left them, with spin tested only at a narrow gap."]}]}], "note_on_the_runs": "A run of rough relaxations has up to four, with the time of all and the steps of the longest.", "run_times": ["rough r²SCAN relaxations of a search, in our DFT code, 10 runs (169 atoms): 135 to 442 s each on 8 vCPUs (AMD EPYC).", "rough r²SCAN bands, with their saddles and descents, in our DFT code, 44 runs (169 atoms): 273 to 2,661 s each on 8 vCPUs (AMD EPYC, Intel Xeon).", "a rough r²SCAN saddle and its descents, in our DFT code (169 atoms): 289 s on 4 vCPUs (AMD EPYC).", "r²SCAN saddle search and single point, in our DFT code, 7 runs (169 atoms): 265 to 760 s each on 8 vCPUs (AMD EPYC, AMD EPYC 9755).", "single points in HSE06, DD-PBE0, HISS, with the search for lower states, in our DFT code, 4 runs (169 atoms): 40 to 44 s each on one H100.", "HSE06 saddle search and single point, in our DFT code, 2 runs (169 atoms): 30 to 31 s each on one H100.", "r²SCAN relaxation and single point, in our DFT code, 6 runs (169 atoms): 236 to 364 s each on 8 vCPUs (AMD EPYC, Intel Xeon).", "HSE06 relaxation and single point, in our DFT code (169 atoms): 24 s on one H100.", "the whole cell's rough r²SCAN force constants, by finite differences, in our DFT code, 6 runs (169 atoms): 173 to 214 s each on one H200.", "the whole cell's rough r²SCAN force constants, by finite differences, in our DFT code, 5 runs (169 atoms): 181 to 259 s each on one H100.", "HSE06 relaxation and single point, in our DFT code, 5 runs (169 atoms): 22 to 26 s each on one H200.", "single points in HSE06, DD-PBE0, HISS, with the search for lower states, in our DFT code, 8 runs (169 atoms): 38 to 55 s each on one H200.", "HSE06 saddle search and single point, in our DFT code, 3 runs (169 atoms): 30 to 33 s each on one H200.", "single points in r²SCAN, HSE06, DD-PBE0, HISS, with the search for lower states, in our DFT code, 6 runs (169 atoms): 45 to 59 s each on one H100."]}